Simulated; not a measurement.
{"formula": "Nb3Sn", "space_group": "Pm-3n", "property": "sound speeds, the Debye temperature, and rough estimates of the thermal conductivity", "method": {"name": "Christoffel's equation for sound, starting from the crystal as relaxed in PBEsol", "program": "dft", "run_in": "PBEsol", "by_quantity": ["Debye temperature, longitudinal speed of sound, transverse speed of sound: PBEsol, from the elastic constants"], "in_general": "The elastic constants, from strained cells in the ground state's own method, give the speeds and the Debye temperature. Cahill's model gives the conductivity of a glass, and Slack's formula a rough one for the crystal, with no scattering calculated and the anharmonicity guessed from Poisson's ratio. In our test on 51 measured crystals, with r²SCAN's elastic constants, Slack's was typically off by a factor of 2.6, either way. The ground state's own program gives the stresses. Our own scripts fit the elastic constants to them, and apply the published formulas."}, "values": {"longitudinal_sound_speed_of_a_polycrystal_in_km/s": 5.0, "shear_sound_speed_of_a_polycrystal_in_km/s": 2.0, "Debye_mean_of_the_sound_speeds_in_km/s": 2.27, "highest_sound_speed_in_any_direction_in_km/s": 5.06, "lowest_sound_speed_in_any_direction_in_km/s": 1.93, "acoustic_impedance_of_a_polycrystal_in_MRayl": 45.3, "Debye_temperature_from_the_elastic_constants_in_K": 257, "least_lattice_thermal_conductivity_at_300_K_by_Cahill's_model_in_W/(m_K)": 0.66, "lattice_thermal_conductivity_at_300_K_by_Slack's_formula_in_W/(m_K)": null}, "structure": {"cell": {"a": 5.259}, "sites": [["Nb", "6c", 0.25, 0, 0.5], ["Sn", "2a", 0, 0, 0]], "relaxed_in": "PBEsol", "starting_structure": "a measured one from the Crystallography Open Database"}, "notes_on_the_results": {"notes": ["Sound, from the elastic constants by the DFT code's PBEsol: in a polycrystal 5.00 km/s lengthwise and 2.00 in shear, from a bulk modulus of 178 GPa, a shear modulus of 36.4 GPa and a density of 9.08 g/cm³. Its acoustic impedance is 45.3 MRayl.", "The three waves' speeds in km/s are 5.06, 1.93 and 1.93 along a. Over all directions they range from 1.93 to 5.06.", "Debye temperature: 257 K, from a mean speed of 2.27 km/s, which is over the single crystal's directions and weights the slowest waves most.", "Cahill's model gives 0.66 W/(m K) at 300 K for the conductivity that its lattice would have as a glass, which is roughly the least that it could have.", "In PBEsol it is a metal, whose electrons carry and scatter heat, so Slack's estimate is left out."]}, "run_times": {"this_calculation": ["PBEsol relaxation in a fixed cell for the elastic constants, 2 runs (8 atoms, 13×13×13 k-mesh): 32 s (5 steps) and 70 s (6 steps) on 16 vCPUs."]}}